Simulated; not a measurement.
{"material": "amorphous SiO₂/largely crystalline HfO₂ with an oxide layer of 50% Li and 50% Ti", "family": "dipole layers between amorphous silica and largely crystalline hafnia", "design": {"dopant": "Li", "codopant": "Ti", "share": 50}, "added_cations_1e14_per_cm2": {"Li": 3.63, "Ti": 3.63}, "method": "Learned potentials made this structure. NEP89 quenched the two films, and PET-MAD relaxed them, and then, with every mass set to 25 u, melted the middle of the stack at 5000 K, held it at 3200 K for 4.5 ps, cooled it to 1400 K in 9 ps and then to 100 K, and relaxed it. r²SCAN at 500 eV (PAW, Γ point, dipole correction) then relaxed it for up to 12 steps, towards 0.12 eV/Å. Atoms tagged 0 stayed where the potentials put them, and those tagged 2 moved as one body. The undoped stacks' and crystalline oxides' values were calculated beforehand in the DFT code, with the same PAW files. A threshold shift is the vacuum step of a blank, which is the same stack with a layer of HfO₂, less this stack's.", "check_against_measurements": "This method missed its check: for six elements, differences between mean shifts were 0.32 V off, where 0.25 was allowed and predicting no change gives 0.44. That supports a large change's direction, and not its size. The other quantities are unchecked. No measured shift was compared for Li. Measured with Ti alone, in other stacks: about +0.25 V for 1 nm of its oxide (Maeng et al., Applied Physics Letters 96, 082905, 2010).", "limits": "There is no silicon channel, gate metal or fixed charge, and the layer was put at the interface by hand. The potentials have no explicit long-range electrostatics. PET-MAD's energies favour large dipoles more than r²SCAN's do, so it probably exaggerates differences between layers. The slab's free faces can set its gap. The melt's height is fixed by an assumed volume for each oxide, which the added thickness mostly repeats.", "note": "This is one small glass. Its step scatters from glass to glass by 0.6 to 1.2 V, depending on the layer, so only the mean of many is a prediction. A state's shares are as the DFT code divides it among the atoms, and another division would give other shares.", "zero_of_the_shifts": "The blank only adds HfO₂ to HfO₂, which should shift nothing, yet its vacuum step lies 0.26 ± 0.05 V from that of the stack with no layer, for an unknown cause. So the zero of these shifts is unsure by about that much, and those from the blank were mostly more negative than the measured ones.", "threshold_shift_of_all_cells_V": {"mean": -0.652, "standard_error": 0.075, "cells": 128, "mean_from_the_stack_with_no_layer": -0.387}, "r2SCAN": {"vacuum_step_hafnia_less_silica_eV": -2.96, "slab_gap_eV": 2.525, "highest_filled_state_shares": {"O": 0.92, "Si": 0.04, "Hf": 0.0, "Ti": 0.0, "Li": 0.04}, "lowest_empty_state_shares": {"O": 0.2, "Si": 0.01, "Hf": 0.02, "Ti": 0.77, "Li": 0.0}, "threshold_shift_V": 1.671, "largest_force_left_eV_per_angstrom": 0.102, "dopants": {"Li": {"effective_coordination_number": 3.18, "oxygen_bond_angstrom": 2.005, "share_of_its_oxygens_on_Si": 0.75, "share_of_its_oxygens_on_Hf": 0.25}, "Ti": {"effective_coordination_number": 4.13, "oxygen_bond_angstrom": 1.847, "share_of_its_oxygens_on_Si": 0.78, "share_of_its_oxygens_on_Hf": 0.22}}, "Si_O_Si_bridges": 37, "oxygens_on_one_Si": 22, "O_O_bonds": 0}, "structure_from_the_learned_potentials": {"cell_angstrom": [10.5, 10.5, 28.0], "elements": "O O O Si O Si Si Si Si O O O Si O O Si O O Si O Si O O Si O Si O Si O Si O O O O O Si O O Si O Si O O O O O O Si O O O O O O O Si O Si Si Si Si O Si O O O O O Si O O O O Hf O Hf Hf O O O O O O O O O Hf Hf O O O Hf O Hf O O O O Hf O Hf O O O Hf O Hf Hf O O O O Hf Hf Hf O Hf Hf O Hf O O O Hf Hf Hf O O O Hf O Hf O O O O O O O O Hf O O O Ti Li O O Ti O O Ti Li Ti O O O O Li Li O O", "tags": "101001111001011111000011000010001111110101010010000100011110101101010100221221221222211121211122222122112111212212211112111122121221112121111222111111111111111111", "positions_angstrom": [[2.553, 4.612, 10.379], [8.64, 5.703, 7.466], [1.914, 9.697, 9.051], [5.654, 4.928, 6.657], [6.681, 10.021, 8.766], [5.396, 0.414, 8.632], [2.846, 6.282, 13.397], [1.086, 8.522, 13.441], [1.47, 4.701, 9.192], [6.353, 4.644, 8.103], [8.553, 8.902, 7.348], [6.529, 1.117, 12.433], [1.719, 0.686, 8.447], [7.913, 1.124, 15.012], [8.893, 6.47, 14.012], [5.191, 9.917, 15.904], [5.155, 1.121, 10.05], [1.433, 8.628, 15.064], [2.967, 1.622, 5.878], [2.766, 3.223, 5.567], [8.082, 9.222, 8.846], [2.188, 3.916, 7.936], [7.725, 7.848, 9.716], [5.08, 0.92, 11.645], [8.873, 7.211, 5.319], [7.969, 4.474, 8.313], [9.904, 9.843, 5.307], [2.728, 4.519, 6.521], [3.025, 4.739, 13.081], [0.227, 0.651, 5.848], [0.451, 7.987, 6.689], [4.494, 1.259, 5.385], [7.96, 8.525, 15.253], [9.176, 9.716, 9.974], [8.153, 4.57, 9.892], [3.194, 8.768, 8.838], [1.514, 1.571, 9.747], [4.646, 9.877, 11.941], [8.563, 2.838, 5.925], [3.889, 7.306, 12.656], [8.208, 5.837, 5.896], [9.239, 4.184, 12.236], [2.876, 1.287, 7.472], [7.627, 4.415, 15.322], [8.455, 3.114, 7.539], [5.592, 3.574, 5.791], [6.221, 6.858, 14.286], [9.53, 8.482, 6.135], [0.432, 0.506, 7.464], [6.58, 5.996, 5.848], [1.726, 0.815, 5.186], [9.659, 6.534, 11.036], [4.114, 5.325, 6.782], [0.811, 6.047, 8.475], [7.326, 1.817, 5.51], [7.681, 7.553, 13.982], [3.979, 1.998, 12.1], [6.181, 3.672, 15.504], [3.603, 8.662, 11.829], [1.43, 6.865, 7.223], [6.601, 1.201, 14.055], [1.761, 5.754, 6.072], [9.434, 4.947, 10.822], [0.1, 4.161, 9.944], [8.563, 4.352, 5.24], [2.196, 9.291, 12.446], [5.712, 1.647, 7.624], [4.335, 9.744, 8.228], [5.797, 2.002, 6.053], [7.616, 8.255, 12.532], [2.737, 7.598, 7.853], [9.898, 2.016, 5.544], [8.175, 3.078, 21.0], [9.649, 10.077, 22.385], [4.16, 8.567, 18.613], [9.651, 3.077, 22.385], [1.812, 8.327, 21.282], [6.727, 8.376, 19.106], [0.445, 4.825, 22.753], [2.925, 6.577, 20.997], [4.408, 8.523, 15.802], [5.646, 6.579, 20.804], [8.504, 1.328, 22.814], [3.252, 4.827, 22.812], [8.173, 6.58, 21.001], [1.395, 3.024, 17.225], [5.296, 3.113, 18.728], [2.451, 8.204, 16.792], [0.444, 8.328, 22.756], [4.238, 4.865, 18.973], [5.644, 10.077, 20.804], [5.3, 10.169, 18.781], [3.841, 3.082, 17.273], [0.09, 6.617, 18.678], [0.398, 3.076, 20.797], [5.693, 1.327, 22.76], [2.927, 3.077, 20.997], [8.504, 8.329, 22.814], [4.398, 3.076, 22.387], [4.157, 1.35, 19.119], [7.062, 1.328, 21.289], [3.251, 1.328, 22.81], [3.784, 6.555, 17.286], [3.567, 8.178, 10.289], [7.063, 4.828, 21.287], [6.464, 9.932, 16.997], [5.21, 6.777, 18.742], [0.133, 10.009, 18.66], [0.396, 10.076, 20.798], [9.488, 1.261, 18.834], [0.396, 6.578, 20.798], [8.505, 4.83, 22.813], [7.988, 8.309, 17.324], [7.06, 8.329, 21.29], [1.814, 4.826, 21.282], [1.454, 1.336, 19.215], [2.726, 4.792, 17.524], [2.681, 1.429, 17.638], [6.419, 6.701, 17.088], [4.396, 10.077, 22.388], [1.539, 4.859, 19.127], [6.786, 4.757, 19.055], [1.288, 6.483, 17.017], [8.054, 4.836, 17.47], [1.813, 1.328, 21.281], [9.649, 6.578, 22.385], [9.062, 6.555, 17.11], [5.693, 4.827, 22.758], [1.307, 2.566, 12.197], [4.396, 6.576, 22.388], [5.648, 3.076, 20.803], [8.068, 1.285, 17.28], [1.64, 10.142, 17.258], [5.604, 10.484, 14.498], [3.251, 8.327, 22.81], [1.467, 8.242, 18.989], [0.444, 1.328, 22.753], [6.784, 1.318, 18.972], [9.144, 10.055, 17.09], [9.436, 8.318, 18.852], [0.029, 3.034, 18.702], [2.924, 10.078, 20.998], [8.173, 10.078, 21.001], [5.692, 8.327, 22.763], [4.99, 6.588, 15.543], [1.812, 0.749, 11.484], [4.214, 0.327, 16.806], [3.187, 6.454, 14.985], [2.734, 3.404, 11.834], [5.026, 4.749, 15.679], [9.039, 3.054, 17.21], [8.833, 8.194, 11.132], [9.108, 9.917, 14.506], [9.13, 4.664, 14.038], [0.022, 4.585, 14.949], [1.341, 6.894, 13.188], [5.84, 2.607, 14.386], [10.14, 9.035, 13.018], [0.195, 2.41, 10.675], [0.248, 6.447, 15.264], [6.487, 2.979, 16.99], [9.51, 4.832, 18.914]]}, "structure_after_r2SCAN": {"cell_angstrom": [10.5, 10.5, 28.0], "elements": "O O O Si O Si Si Si Si O O O Si O O Si O O Si O Si O O Si O Si O Si O Si O O O O O Si O O Si O Si O O O O O O Si O O O O O O O Si O Si Si Si Si O Si O O O O O Si O O O O Hf O Hf Hf O O O O O O O O O Hf Hf O O O Hf O Hf O O O O Hf O Hf O O O Hf O Hf Hf O O O O Hf Hf Hf O Hf Hf O Hf O O O Hf Hf Hf O O O Hf O Hf O O O O O O O O Hf O O O Ti Li O O Ti O O Ti Li Ti O O O O Li Li O O", "tags": "101001111001011111000011000010001111110101010010000100011110101101010100221221221222211121211122222122112111212212211112111122121221112121111222111111111111111111", "positions_angstrom": [[2.513, 4.606, 10.382], [8.64, 5.703, 7.466], [2.041, 9.734, 9.076], [5.654, 4.928, 6.657], [6.681, 10.021, 8.766], [5.373, 0.359, 8.534], [2.749, 6.263, 13.265], [1.089, 8.601, 13.21], [1.451, 4.69, 9.172], [6.353, 4.644, 8.103], [8.553, 8.902, 7.348], [6.47, 1.236, 12.228], [1.719, 0.686, 8.447], [7.806, 1.388, 14.806], [8.843, 6.66, 13.889], [5.03, 10.191, 15.69], [4.931, 0.948, 9.959], [1.413, 8.829, 14.814], [2.967, 1.622, 5.878], [2.766, 3.223, 5.567], [8.082, 9.222, 8.846], [2.188, 3.916, 7.936], [7.77, 7.845, 9.697], [4.996, 0.854, 11.558], [8.873, 7.211, 5.319], [7.969, 4.474, 8.313], [9.904, 9.843, 5.307], [2.728, 4.519, 6.521], [2.911, 4.707, 13.042], [0.227, 0.651, 5.848], [0.451, 7.987, 6.689], [4.494, 1.259, 5.385], [7.878, 8.765, 15.058], [9.19, 9.748, 9.94], [8.136, 4.592, 9.895], [3.283, 8.786, 8.737], [1.481, 1.589, 9.73], [4.724, 9.803, 11.995], [8.563, 2.838, 5.925], [3.832, 7.238, 12.518], [8.208, 5.837, 5.896], [9.238, 4.245, 12.213], [2.876, 1.287, 7.472], [7.544, 4.675, 15.192], [8.455, 3.114, 7.539], [5.592, 3.574, 5.791], [6.16, 7.038, 14.119], [9.53, 8.482, 6.135], [0.432, 0.506, 7.464], [6.58, 5.996, 5.848], [1.726, 0.815, 5.186], [9.708, 6.553, 10.997], [4.114, 5.325, 6.782], [0.811, 6.047, 8.475], [7.326, 1.817, 5.51], [7.621, 7.734, 13.834], [3.844, 1.869, 12.04], [6.103, 3.916, 15.283], [3.671, 8.627, 11.701], [1.43, 6.865, 7.223], [6.514, 1.492, 13.829], [1.761, 5.754, 6.072], [9.437, 4.98, 10.78], [0.075, 4.152, 9.913], [8.563, 4.352, 5.24], [2.223, 9.274, 12.202], [5.712, 1.647, 7.624], [4.384, 9.691, 7.982], [5.797, 2.002, 6.053], [7.592, 8.442, 12.398], [2.737, 7.598, 7.853], [9.898, 2.016, 5.544], [7.99, 3.364, 20.77], [9.464, 10.363, 22.154], [4.0, 8.848, 18.396], [9.466, 3.363, 22.154], [1.626, 8.613, 21.051], [6.56, 8.659, 18.898], [0.26, 5.111, 22.522], [2.74, 6.863, 20.766], [4.293, 8.77, 15.528], [5.46, 6.865, 20.573], [8.318, 1.614, 22.583], [3.067, 5.113, 22.581], [7.988, 6.866, 20.77], [1.23, 3.309, 17.008], [5.12, 3.377, 18.474], [2.336, 8.5, 16.601], [0.259, 8.614, 22.525], [4.075, 5.133, 18.719], [5.459, 10.363, 20.573], [5.127, 10.457, 18.552], [3.674, 3.346, 17.028], [-0.046, 6.906, 18.45], [0.213, 3.362, 20.566], [5.508, 1.612, 22.53], [2.742, 3.363, 20.766], [8.319, 8.615, 22.583], [4.213, 3.362, 22.156], [3.975, 1.636, 18.886], [6.877, 1.614, 21.058], [3.066, 1.614, 22.58], [3.652, 6.857, 17.082], [3.787, 8.218, 10.158], [6.878, 5.114, 21.056], [6.303, 10.19, 16.774], [5.065, 7.053, 18.517], [-0.037, 10.296, 18.433], [0.21, 10.362, 20.567], [9.324, 1.545, 18.622], [0.211, 6.864, 20.568], [8.32, 5.116, 22.582], [7.852, 8.596, 17.121], [6.875, 8.614, 21.06], [1.629, 5.111, 21.051], [1.288, 1.619, 18.982], [2.586, 5.08, 17.255], [2.503, 1.707, 17.394], [6.285, 6.994, 16.881], [4.21, 10.362, 22.157], [1.392, 5.158, 18.883], [6.61, 5.026, 18.818], [1.156, 6.808, 16.798], [7.92, 5.15, 17.279], [1.628, 1.613, 21.05], [9.464, 6.864, 22.154], [8.926, 6.848, 16.926], [5.508, 5.112, 22.527], [1.217, 2.539, 12.175], [4.211, 6.862, 22.157], [5.463, 3.362, 20.572], [7.915, 1.563, 17.068], [1.458, 10.409, 17.025], [5.408, 10.909, 14.352], [3.066, 8.613, 22.579], [1.314, 8.536, 18.805], [0.259, 1.614, 22.522], [6.615, 1.582, 18.769], [8.99, 10.329, 16.893], [9.285, 8.603, 18.657], [-0.131, 3.324, 18.47], [2.738, 10.363, 20.767], [7.988, 10.364, 20.77], [5.507, 8.613, 22.532], [4.879, 6.83, 15.341], [1.841, 0.734, 11.391], [4.025, 0.533, 16.628], [3.071, 6.508, 14.851], [2.649, 3.348, 11.788], [4.972, 4.994, 15.563], [8.864, 3.344, 17.03], [8.898, 8.239, 11.084], [9.034, 10.12, 14.15], [9.082, 4.846, 13.951], [-0.03, 4.804, 14.878], [1.274, 6.951, 13.064], [5.839, 2.97, 14.04], [10.149, 9.108, 12.759], [0.116, 2.37, 10.606], [0.222, 6.672, 14.988], [6.306, 3.112, 16.726], [9.359, 5.127, 18.717]]}, "run_times": ["melt and quench of 2 cells with the learned potential PET-MAD, 64 runs (162 atoms): 2,114 to 5,623 s each on 4 vCPUs (AMD EPYC, Intel Xeon).", "r²SCAN relaxation, 128 runs (162 atoms): 72 to 1,006 s each on 16 vCPUs (AMD EPYC, Intel Xeon).", "HSE06 single point, 4 runs (162 atoms): 407 to 1,090 s each on 16 vCPUs (AMD EPYC, Intel Xeon)."]}